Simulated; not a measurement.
{"formula": "LaPd3P2", "space_group": "C2/m", "property": "Bader charges", "method": {"name": "r²SCAN, with Bader's analysis of the density", "program": "our DFT code", "known_error": "In our tests on over 100 crystals, our DFT code's and VASP's mean charges of an element differed by 0.01 e in the median, and by about 0.3 e at most, in perchlorates, where our DFT code's match a calculation with all the electrons."}, "notes": ["Sites are numbered by element in the order of the structure's list, and are given only where an element's atoms differ by 0.05 e or more.", "A Bader charge is not an oxidation state: in a salt it's usually smaller, and in an alloy it also counts how the atoms share the space.", "Our own script averages the atoms' charges, and gives any maximum of the density on a bond between two like atoms of a non-metal or metalloid to those atoms.", "Electrons between the atoms, as in an electride, count as an atom's unless the density has a maximum there."], "values": {"mean_charges_e": {"La": 1.66, "Pd": -0.21, "P": -0.52}, "charges_of_unlike_sites_e": {"Pd1": -0.2, "Pd2": -0.18, "Pd3": -0.19, "Pd4": -0.25, "Pd5": -0.2, "P1": -0.53, "P2": -0.28, "P3": -0.74}, "mean_basin_volumes_Å3": {"La": 20.2, "Pd": 16.7, "P": 16.8}}, "structure": {"cell": {"a": 16.393, "b": 4.053, "c": 9.896, "beta": 108.5}, "sites": [["La", "2a", 0, 0, 0], ["La", "4i", 0.1531, 0, 0.7028], ["Pd", "2d", 0, 0.5, 0.5], ["Pd", "4i", 0.0486, 0, 0.3361], ["Pd", "4i", 0.2282, 0, 0.394], ["Pd", "4i", 0.3235, 0, 0.0332], ["Pd", "4i", 0.3666, 0, 0.7883], ["P", "4i", 0.2015, 0, 0.1285], ["P", "4i", 0.3665, 0, 0.5506], ["P", "4i", 0.4659, 0, 0.2181]], "relaxed_in": "r²SCAN", "starting_structure": "a calculated one from the Alexandria database"}, "ground_state": {"method": "r²SCAN", "program": "our DFT code", "energy_above_hull_meV_per_atom": 20, "magnetic_order": "none"}, "run_times": {"this_property": ["Our DFT code, r²SCAN single point with Bader charges (18 atoms, 288 k-points): 30 s on 16 vCPUs (AMD EPYC)."]}}